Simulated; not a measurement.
{"formula": "Hg2SeS", "space_group": "I-42d", "property": "band gap", "method": {"name": "HSE06, without phonons or spin–orbit coupling, but for the values that name the coupling", "program": "dft"}, "notes": ["The change that spin–orbit coupling makes to the gap is from HSE06 made self-consistent with it.", "In our tests on 16 gaps under 4 eV, HSE06 with the coupling was 0.2 eV narrower than measured on average, and it can be 1 eV narrower in an ionic crystal."], "caution": "Some of these results are doubtful; see the notes after them.", "values": {"band_gap_eV": 0.07, "gap_type": "direct", "valence_top_at": "Γ", "conduction_bottom_at": "Γ", "least_direct_gap_eV": 0.07, "band_gap_with_spin_orbit_eV": 0.0}, "structure": {"cell": {"a": 6.021, "c": 12.019}, "sites": [["Hg", "8d", 0.2647, 0.25, 0.125], ["Se", "4a", 0, 0, 0], ["S", "4b", 0, 0, 0.5]], "relaxed_in": "r²SCAN+rVV10", "starting_structure": "a calculated one from the Alexandria database"}, "ground_state": {"method": "r²SCAN+rVV10", "program": "dft", "energy_above_hull_meV_per_atom": 35, "band_gap_eV": 0.0, "band_gap_with_spin_orbit_eV": 0.0, "magnetic_order": "none"}, "notes_on_the_results": {"notes": ["With the coupling, any gap is under 0.05 eV.", "The remaining notes are on the crystal's structure and ground state.", "The ground state's bands, in r²SCAN+rVV10, touch or overlap only slightly, and that functional can close a real gap."], "on_the_method": {"known_error": "In our tests on 27 semiconductors to which it gave under 1 eV, HSE06 missed the measured gap by 0.2 eV on average."}}, "run_times": {"this_property": ["HSE06 single point with band energies, 3 runs (8 atoms, 75 k-points): from 47 s (bands at 1 k-point) to 73 s (bands at 3 k-points) on 16 vCPUs (AMD EPYC), summing to 3.1 min.", "HSE06+SOC single point with band energies (8 atoms, 75 k-points, bands at 1 k-point): 2.3 min on 32 vCPUs (AMD EPYC).", "Together these used 2.1 vCPU-hours."]}}